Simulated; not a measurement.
{"formula": "YRh2Al3", "space_group": "P6/mmm", "property": "electric field gradients and quadrupole couplings", "method": {"name": "r²SCAN", "program": "dft", "known_error": "In our tests on 74 crystals, 83 quadrupole couplings of various elements lay typically 10% from the measured ones, and within 25% four times in five, though small ones can be far off."}, "notes": ["The gradients are for atoms at rest. Vzz is the tensor's principal value of largest size. A coupling is the size of eQVzz/h, for the isotope's tabulated quadrupole moment Q (Stone, IAEA, INDC(NDS)-0833, 2021)."], "caution": "Some of these results are doubtful; see the notes after them.", "structure": {"cell": {"a": 5.378, "c": 4.066}, "sites": [["Y", "1a", 0, 0, 0], ["Rh", "2c", "1/3", "2/3", 0], ["Al", "3g", 0.5, 0, 0.5]], "relaxed_in": "r²SCAN", "starting_structure": "a calculated one from the Alexandria database"}, "values": {"sites": {"Y": {"Vzz_1e21_V_per_m2": 10.2, "asymmetry": 0.0}, "Rh": {"Vzz_1e21_V_per_m2": 6.42, "asymmetry": 0.0}, "Al": {"Vzz_1e21_V_per_m2": 3.21, "asymmetry": 0.93, "Vzz_axis": "at right angles to c", "isotope": "27Al", "quadrupole_coupling_size_MHz": 11.4, "highest_NQR_line_MHz": 3.04}}}, "ground_state": {"method": "r²SCAN", "program": "dft", "energy_above_hull_meV_per_atom": 57, "magnetic_order": "none"}, "notes_on_the_results": {"notes": ["By Löwdin's projections, Al's p orbital along the axis of Vzz holds 0.72 electrons, and the two across it 0.78 each on average. These counts move charge from anions to cations, so they compare only between sites with like neighbours, and to about 0.03 electron. In our tests an imbalance of under 0.2 electron followed the gradient poorly.", "At Y and Rh, a coarser mesh of k-points may change the gradient by up to a quarter, or by 0.04 × 10²¹ V/m² where it is small.", "Where the asymmetry is near 1, Vzz's sign and axis say little."]}, "run_times": {"this_property": ["r²SCAN single point with electric field gradients, 2 runs (6 atoms): 14 s (2,304 k-points) and 22 s (4,500 k-points) on 4 vCPUs (AMD EPYC).", "r²SCAN single point (6 atoms, 972 k-points): 10 s on 4 vCPUs (AMD EPYC).", "Together these used 3.1 vCPU-minutes."]}}